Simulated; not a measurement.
{"formula": "Sr2AlNbO6", "space_group": "Fm-3m", "property": "point defect", "of": {"defect": "V on Nb's site"}, "method": {"name": "r²SCAN supercell at one k-point, searched from several starting structures in PBEsol, relaxed in VASP, given its energies by single points in our DFT code, corrected for its size, and set against HSE06's band edges", "program": "VASP 6.6.1 for the supercells' structures, with our DFT code for their energies, our DFT code for the band edges and the permittivity, and pydefect 0.10.1 for the correction", "known_error": "Twenty-nine levels of Ti to Cu, nearly all in tetrahedral semiconductors, were 0.2 eV from measured ones on average, but both in gaps of over 3.5 eV were 0.8 too high, and localised holes were up to 0.8 eV too deep; formation energies were 0.5 eV off for Schottky and Frenkel pairs, nearly all in halides, and a like calculation of neutral oxygen vacancies was 0.8 eV off. All those tests but the oxygen vacancies' had VASP's energies for the supercells, and not our DFT code's. The cells weren't relaxed again in our DFT code, which would usually change the energies only slightly. A capture's relaxation and emission peak are more sensitive to that."}, "notes": ["Where V has a partly filled d or f shell, its levels are less sure, since r²SCAN misplaces such a shell.", "The remaining notes are on the crystal's structure and ground state.", "In a wide-gap oxide of Ti, V, Nb, Ta, Mo or W, the gap in r²SCAN is typically 0 to 15% below the measured edge of absorption, by our tests."], "caution": "Some of these results are doubtful; see the notes after them.", "values": {"host_band_gap_eV": 4.51, "stable_charges": [2, 1, 0, -1, -2], "transition_levels": [{"charges": "+2/+1", "above_valence_band_eV": null, "below_conduction_band_eV": null}, {"charges": "+1/0", "above_valence_band_eV": 0.64, "below_conduction_band_eV": 3.88, "kind": "hole localised at the defect"}, {"charges": "0/-1", "above_valence_band_eV": 2.77, "below_conduction_band_eV": 1.75}, {"charges": "-1/-2", "above_valence_band_eV": 3.58, "below_conduction_band_eV": 0.93}], "formation_energy_with_fermi_level_at_valence_band_top_eV": {"+2": 0.01, "+1": 0.25, "0": 0.89, "-1": 3.66, "-2": 7.24, "-3": 11.98}, "formation_energy_with_fermi_level_in_mid_gap_eV": 0.89, "growth_for_these_energies": {"favours_the_defect": "most", "chemical_potentials_from_elements_at_0_K_eV": {"V": -8.24, "Nb": -9.24}, "in_equilibrium_with": ["solid SrAl₂O₄ from the Materials Project", "solid Sr₃V₂O₈ from the Materials Project"]}, "unpaired_electrons": {"+2": 0, "+1": 1, "0": 0, "-1": 1, "-2": 2}, "capture_of_a_carrier": {"charge_before": -1, "captures": "hole", "zero_phonon_line_eV": 2.77, "relaxation_energy_eV": 0.88, "mean_phonon_energy_meV": 77, "huang_rhys_factor": 11.4, "classical_barrier_to_nonradiative_capture_eV": 1.01, "emission_peak_if_radiative_eV": 1.88, "emission_width_at_300_K_eV": 0.65}}, "structure": {"cell": {"a": 7.788}, "sites": [["Sr", "8c", 0.25, 0.25, 0.25], ["Al", "4a", 0, 0, 0], ["Nb", "4b", 0.5, 0.5, 0.5], ["O", "24e", 0.2455, 0, 0]], "relaxed_in": "r²SCAN", "starting_structure": "a calculated one from the Materials Cloud three-dimensional crystals database, as copied in the data set Massive Atomic Diversity"}, "ground_state": {"method": "r²SCAN", "program": "our DFT code", "energy_above_hull_meV_per_atom": 0, "magnetic_order": "none"}, "notes_on_the_results": {"notes": ["Charges from +2 to −4 were calculated, in a supercell of 60 atoms whose images lie 9.5 Å apart. There, at one mean-value k-point, away from Γ, VASP relaxed 32 defect structures with PBEsol, and then, with r²SCAN, the best at each charge that the defect held. A relaxation stops, often at its first step in the second functional, once it is predicted to gain under 4 meV more in the first or 8 meV in the second, and that gain is counted. One that runs out of steps may have up to 50 meV left. The size correction (after Kumagai and Oba) uses a static permittivity of 26.", "Aligned by the mean electrostatic potential, HSE06's valence-band top lies 0.76 eV below r²SCAN's, and its conduction-band bottom 0.31 eV above r²SCAN's, whose gap is 3.44 eV with the supercell's settings. Unless it is said below, a deep level stays put while those edges move, so its depth changes by that edge's shift.", "The formation energies and levels are from single points in our DFT code with r²SCAN, at the same k-point, on the structures that VASP relaxed: the perfect cell's and the defect's at charges of +2, +1, 0, −1, −2, −3 and −4, and also as the trapped hole distorts it. The elements' energies are our DFT code's too, as the chemical potentials are. The structures, the spins, the orbitals that decide which states count and the relaxation that follows a capture are VASP's. So are r²SCAN's own gap and band edges above, and the energy by which the perfect crystal traps a carrier, which therefore compares only roughly with the energies here.", "The level (+2/+1) isn't settled, since if the localised hole comes out too deep, it comes out too near the valence band. The crossing (+2/0) doesn't depend on that, and lies 0.44 eV above the valence-band top. At the level (+1/0) the hole is localised on a single O (one with 1 Al, 4 Sr and 1 V neighbours). Its energy is taken from the orbital that it empties, in the distorted cell with that orbital filled, since r²SCAN would spread it out, and moves with the valence-band top from r²SCAN to HSE06.", "At a charge of 0, it has 6 O at 1.91 Å, where Nb had 6 O at 1.98 Å. At a charge of −1, with one unpaired electron and 88% of the atoms' spin on one V, it has 6 O at 1.91 to 1.98 Å, where Nb had 6 O at 1.98 Å. At a charge of +2, it has 6 O at 1.75 to 1.97 Å, where Nb had 6 O at 1.98 Å, and lies 0.3 Å off the site, and two O have formed a bond of 1.52 Å. At a charge of −2, with two unpaired electrons and 94% of the atoms' spin on one V, it has 6 O at 2.02 Å, where Nb had 6 O at 1.98 Å. At a charge of +1 the defect has the localised hole. 66% of its orbital is on one O, with 13% in all on two more O nearby. The first O's bond to V, of 1.90 Å, lengthens by 0.28 Å, its bond to Al, of 1.98 Å, shortens by 0.05 Å, and its 4 bonds to Sr, of 2.70 Å, lengthen by 0.04 Å.", "At a charge of −1 the defect can capture a hole from the valence-band top, which frees 2.77 eV. The atoms then move, by 1.3 amu^½ Å in mass-weighted distance, and give 0.88 eV to phonons, so the emission peaks at 1.88 eV. Of that relaxation, 0.43 eV is the correction for the cell's size, mostly for the ions' polarisation beyond it. The motion and its forces are only those within the cell. By the forces that set off that motion, the phonons' mean energy is 77 meV, and so the Huang–Rhys factor is 11. That makes the band 0.62 eV wide at half its height in the cold, and 0.65 eV at 300 K. The two states' parabolas cross 1.0 eV up, which is the classical barrier to capture without light. Any error in HSE06's gap passes into these energies. Stiff modes rule the phonons' mean energy, so the Huang–Rhys factor is a lower bound. This isn't the light of a transition within V's own d or f shells, which wasn't calculated. The hole is taken from its band's edge, though by this method it first traps itself in this crystal, by perhaps 0.22 eV, which would lower the zero-phonon line by as much. In our tests in GaN, this method's emission peaks were 0.15 to 0.9 eV too low.", "By this method a hole also traps itself in the perfect crystal, by perhaps 0.22 eV, so no more than the rest of its depth binds it to the defect.", "These numbers aren't settled, and are only for information. Counted from the valence-band top, the runs put the level (+2/+1) at 0.24 eV.", "O₂ is taken as no richer than at 1000 K and 1 bar, and all else is at 0 K. With the Fermi level near enough to the conduction-band bottom its energy may be below zero, and if so it would form until it had pushed the Fermi level back.", "At a charge of −3, where it isn't stable, the last carriers may be the band's own, which only so small a cell holds near the defect. The charge +1 is stable by only 0.20 eV, which is within this method's error, so it may not be stable at all. An electron that might trap itself beside it wasn't sought. This V has no valence electron left to give once the defect's charge is 0, so at +2 the further holes are on the host's atoms. Only the nearest neighbours are listed, so longer bonds may be left out. In such a compound of Nb, HSE06's gap may be too wide as well as too narrow, and the levels' depths err with it. The edges' error also passes into the formation energies of charged states, and of those with a shallow or localised carrier.", "At one or more charges, the potentials at the distant atoms, on which the correction for the supercell's size is aligned, disagree among themselves. So that correction is unusually uncertain there, and the values that it's likeliest to spoil aren't given."]}, "run_times": {"this_property": ["Our DFT code, r²SCAN single point (10 atoms, 4×4×4 k-mesh): 4 s on 4 vCPUs (Intel Xeon 6975P-C).", "Our DFT code, HSE06 single point (10 atoms, 4×4×4 k-mesh): 8 s on 16 vCPUs (Intel Xeon).", "Our DFT code, r²SCAN single point with band energies (10 atoms, 6×6×6 k-mesh, bands at 4 k-points): 6 s on 4 vCPUs (Intel Xeon 6975P-C).", "Our DFT code, r²SCAN DFPT Γ-point phonons, permittivity and Born charges with their ground state (10 atoms, 4×4×4 k-mesh, further k-points of its own for the field's response): 24 s on 4 vCPUs (AMD EPYC).", "pydefect, finite-size charge corrections, 42 runs: 1 to 3 s each on 4 vCPUs (AMD EPYC), summing to 97 s.", "Our DFT code, r²SCAN single point, 9 runs (60 atoms, 1 k-point): from 11 s to 90 s (spin-polarised, charged cell) on 4 vCPUs (Intel Xeon), summing to 6.7 min.", "Our DFT code, r²SCAN single point with band energies (10 atoms, 6×6×6 k-mesh, bands at 16 k-points): 9 s on 4 vCPUs (Intel Xeon).", "Its runs, timed or not, include those on the perfect crystal, and any on an element, but not those behind its hull of competing phases."]}}